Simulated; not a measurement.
{"formula": "Er2Te4O11", "space_group": "C2/c", "property": "orbital make-up of the electronic states", "method": {"name": "r²SCAN, with Löwdin's projections of the states", "program": "our DFT code", "known_error": "In our tests on 61 crystals, our DFT code and VASP agreed within 0.05 eV on a centre and 1 point on a share nine times in ten, but another choice of orbitals often changes a share by 10 to 60% of itself, and typically moves a centre by 0.1 eV, or by 0.3 for an early metal's d and 0.7 for a metal's p."}, "notes": ["Our DFT code projects the states on free atoms' orbitals, made orthogonal by Löwdin's method, and our own script averages over energy, so counts and shares are approximate.", "A shell's centre is the mean energy of the middle 80% of its filled states, over all its element's atoms, and its marks are the means around their 10% and 90% points. Its count includes its share of the bonds, so a formally empty shell has one too.", "What a shell has below the lowest energy that is counted, as in the 2s bands of N, O and F, is left out, so its count can be short.", "Energies are from the valence-band top, and states are counted down to −12 eV, or −17 for Te 5s. A shell may have gaps between its marks, so its centre is a mean and needn't be a level. Weight in a distant band can pull a mark far out, and the centre too.", "The shares of the highest filled and the lowest empty state are means over any states that are degenerate with them. Those within 0.3 eV can differ, since a flatter band nearby can outweigh that state.", "The rest of the states lies in shells that aren't named, such as most elements' outer s, or in no orbital, as between the atoms. Most metals' empty p shells aren't projected on, so their neighbours' counts and shares take in part of that weight.", "The d shell of Er is wide enough to take in part of the neighbours' states, so its weight in the filled states can be too high.", "These states are calculated without spin–orbit coupling, which would split Te 5p.", "The remaining notes are on the crystal's structure and ground state.", "Er is calculated as trivalent, with its 4f electrons held in the core, so their moment and levels are left out. Its PAW file is pslibrary's, regenerated with an added f projector that was set by agreement with VASP.", "The gap in r²SCAN is usually too narrow, but the 4f levels that are left out, above all Pr's and Tb's, can really lie inside a wide gap, and make the real one narrower still.", "The ground state's values with spin–orbit coupling are our DFT code's without it, plus the changes that VASP finds in r²SCAN, since our DFT code can't add it with our PAW files that hold 4f electrons in the core."], "values": {"filled_shells": {"Er 5d": {"electrons_per_atom": 1.2, "centre_eV": -3.41, "lower_mark_eV": -6.2, "upper_mark_eV": -1.4}, "Te 5s": {"electrons_per_atom": 1.3, "centre_eV": -8.1, "lower_mark_eV": -10.5, "upper_mark_eV": -0.7}, "Te 5p": {"electrons_per_atom": 1.9, "centre_eV": -4.33, "lower_mark_eV": -6.3, "upper_mark_eV": -1.3}, "O 2p": {"electrons_per_atom": 5.0, "centre_eV": -2.68, "lower_mark_eV": -5.8, "upper_mark_eV": -0.9}}, "shares_within_0.3_eV_of_the_valence_band_top_percent": {"O 2p": 71, "Te 5s": 14, "Te 5p": 11, "Er 5d": 2, "the rest": 3}, "shares_within_0.3_eV_of_the_conduction_band_bottom_percent": {"Te 5p": 51, "O 2p": 22, "Er 5d": 7, "Te 5s": 4, "the rest": 16}, "shares_of_the_highest_filled_state_percent": {"O 2p": 73, "Te 5s": 14, "Te 5p": 10, "the rest": 2}, "shares_of_the_lowest_empty_state_percent": {"Te 5p": 49, "O 2p": 21, "Er 5d": 8, "Te 5s": 7, "the rest": 15}}, "structure": {"cell": {"a": 12.316, "b": 5.091, "c": 16.062, "beta": 105.72}, "sites": [["Er", "8f", 0.1186, 0.2487, 0.0362], ["Te", "8f", 0.1215, 0.2198, 0.6977], ["Te", "8f", 0.1281, 0.2188, 0.3749], ["O", "4e", 0, 0.6512, 0.25], ["O", "8f", 0.0235, 0.0793, 0.5944], ["O", "8f", 0.07, 0.3927, 0.456], ["O", "8f", 0.1467, 0.4426, 0.1659], ["O", "8f", 0.208, 0.0469, 0.9474], ["O", "8f", 0.2462, 0.0624, 0.6256]], "relaxed_in": "r²SCAN", "starting_structure": "a measured one from the Crystallography Open Database"}, "ground_state": {"method": "r²SCAN", "program": "our DFT code", "energy_above_hull_meV_per_atom": 0, "magnetic_order_without_4f_moments": "none"}, "run_times": {"this_property": ["Our DFT code, r²SCAN single point with density of states (34 atoms, 6×6×6 k-mesh, 12×12×12 k-mesh for the density of states): 6.7 min on 16 vCPUs (AMD EPYC)."]}}